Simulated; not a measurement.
{"formula": "Sr2LaCu3O7", "space_group": "Pmmm", "property": "band gap", "method": {"name": "HSE06, without phonons or spin–orbit coupling", "program": "dft", "known_error": "In our tests HSE06 left no gap in two magnets that are measured to have one of about 1 eV or more."}, "notes": ["The calculation keeps the crystal's symmetry, so it could miss a gap that needs orbitals or charges to order, or atoms to pair.", "The remaining notes are on the crystal's structure and ground state.", "Without a U, r²SCAN can turn an insulating oxide or halide with moments into a metal.", "r²SCAN can give a metal moments that are too large, or that the real one lacks, and can choose the wrong order."], "values": {"band_gap_eV": 0.0, "sizes_of_the_largest_moments_within_atomic_spheres_μB": {"Cu": 0.67}}, "structure": {"cell": {"a": 3.762, "b": 3.882, "c": 11.552}, "sites": [["Sr", "2q", 0, 0, 0.3218], ["La", "1a", 0, 0, 0], ["Cu", "1h", 0.5, 0.5, 0.5], ["Cu", "2t", 0.5, 0.5, 0.1605], ["O", "1d", 0.5, 0, 0.5], ["O", "2r", 0, 0.5, 0.1371], ["O", "2s", 0.5, 0, 0.1418], ["O", "2t", 0.5, 0.5, 0.3417]], "relaxed_in": "r²SCAN", "starting_structure": "a calculated one, made by putting other elements into a structure from the Materials Project or the Crystallography Open Database and relaxing it with the learned potential PET-OMat"}, "ground_state": {"method": "r²SCAN", "program": "dft", "energy_above_hull_meV_per_atom": 29, "band_gap_eV": 0.0, "magnetic_order": "antiferromagnetic"}, "run_times": {"this_property": ["HSE06 single point with band energies, 2 runs (26 atoms, 75 k-points, bands at 6 k-points, spin-polarised): 84 to 95 s each on 32 vCPUs (AMD EPYC).", "PBEsol+U single point, 2 runs (26 atoms, 9 k-points, spin-polarised): 9 to 11 s each on 4 vCPUs (AMD EPYC).", "PBEsol+U search for the lowest filling of the orbitals (26 atoms, 9 k-points, spin-polarised, light settings): 3.1 min on 4 vCPUs (AMD EPYC).", "Together these used 1.8 vCPU-hours."]}}